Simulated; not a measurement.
{"formula": "Sc5Mg4Ga", "space_group": "P4/mmm", "property": "Bader charges", "method": {"name": "r²SCAN, with Bader's analysis of the density", "program": "our DFT code", "known_error": "In our tests on over 100 crystals, our DFT code's and VASP's mean charges of an element differed by 0.01 e in the median, and by about 0.3 e at most, in perchlorates, where our DFT code's match a calculation with all the electrons."}, "notes": ["Sites are numbered by element in the order of the structure's list, and are given only where an element's atoms differ by 0.05 e or more.", "A Bader charge is not an oxidation state: in a salt it's usually smaller, and in an alloy it also counts how the atoms share the space.", "Our own script averages the atoms' charges, and gives any maximum of the density on a bond between two like atoms of a non-metal or metalloid to those atoms.", "Electrons between the atoms, as in an electride, count as an atom's unless the density has a maximum there."], "caution": "The crystal's structure or ground state is in some doubt; see the notes after the results.", "values": {"mean_charges_e": {"Sc": 1.01, "Mg": -0.75, "Ga": -2.05}, "charges_of_unlike_sites_e": {"Sc1": 0.87, "Sc2": 0.9, "Sc3": 1.19, "Mg1": -0.85, "Mg2": -0.66}, "mean_basin_volumes_Å3": {"Sc": 16.9, "Mg": 26.4, "Ga": 32.2}}, "structure": {"cell": {"a": 3.515, "c": 17.989}, "sites": [["Sc", "1a", 0, 0, 0], ["Sc", "2g", 0, 0, 0.2073], ["Sc", "2g", 0, 0, 0.4126], ["Mg", "2h", 0.5, 0.5, 0.1037], ["Mg", "2h", 0.5, 0.5, 0.3086], ["Ga", "1d", 0.5, 0.5, 0.5]], "relaxed_in": "r²SCAN", "starting_structure": "a calculated one from the Alexandria database"}, "ground_state": {"method": "r²SCAN", "program": "our DFT code", "energy_above_hull_meV_per_atom": 22, "magnetic_order": "ferrimagnetic", "kind_of_order_is_decided_in_this_method": false}, "notes_on_the_results": {"notes": ["The remaining notes are on the crystal's structure and ground state.", "The magnetic order is undecided, since the lowest states are too close to rank with confidence. DFT often gives a metal weak moments that the real one lacks, so this one's may not be real."]}, "run_times": {"this_property": ["Our DFT code, r²SCAN single point with Bader charges (20 atoms, 200 k-points, spin-polarised): 1.9 min on 16 vCPUs (AMD EPYC)."]}}